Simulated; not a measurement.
{"formula": "Ge2Se3S", "space_group": "Cm", "property": "Bader charges", "method": {"name": "r²SCAN+rVV10, with Bader's analysis of the density", "program": "our DFT code", "known_error": "In our tests on over 100 crystals, our DFT code's and VASP's mean charges of an element differed by 0.01 e in the median, and by about 0.3 e at most, in perchlorates, where our DFT code's match a calculation with all the electrons."}, "notes": ["A Bader charge is not an oxidation state: in a salt it's usually smaller, and in an alloy it also counts how the atoms share the space.", "Our own script averages the atoms' charges, and gives any maximum of the density on a bond between two like atoms of a non-metal or metalloid to those atoms.", "The remaining notes are on the crystal's structure and ground state.", "The gap in r²SCAN+rVV10 is typically 20 to 30% too narrow, by our tests."], "values": {"mean_charges_e": {"Ge": 1.14, "Se": -0.52, "S": -0.73}, "mean_basin_volumes_Å3": {"Ge": 14.7, "Se": 35.9, "S": 32.8}}, "structure": {"cell": {"a": 10.996, "b": 6.062, "c": 6.195, "beta": 124.56}, "sites": [["Ge", "4b", 0, 0.2476, 0], ["Se", "2a", 0.1345, 0, 0.355], ["Se", "2a", 0.3658, 0, 0.081], ["Se", "2a", 0.6286, 0, 0.9065], ["S", "2a", 0.8752, 0, 0.6771]], "relaxed_in": "r²SCAN+rVV10", "starting_structure": "a calculated one from the Open Quantum Materials Database"}, "ground_state": {"method": "r²SCAN+rVV10", "program": "our DFT code", "energy_above_hull_meV_per_atom": 43, "magnetic_order": "none"}, "run_times": {"this_property": ["Our DFT code, r²SCAN+rVV10 single point with Bader charges (6 atoms, 6×6×6 k-mesh): 31 s on 4 vCPUs (Intel Xeon)."]}}